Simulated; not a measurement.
{"step": "RhCp(CO)2* → Rh(CO)2* + (Cp)*", "covered_by": "CO*, 13 in the cell, or 7.3 a nm²", "abbreviations": {"Cp": "cyclopentadienyl, C5H5"}, "face": "Rh(211)", "about": "Part of a network of reactions for the thermal atomic layer deposition of Rh on itself. The slab was cut from the crystal at rev-vdW-DF2's lattice (a = 3.811 Å), and is 8.4 Å thick, with its lowest 50% of atoms held. It has (111) terraces three atoms wide, between (100) steps. In rev-vdW-DF2's tests of this slab with Cl, CO and an adatom, a finer k-mesh than the energies' moved an energy of adsorption by up to 0.02 eV (1.3%), a wider cell (where the site was the same) by 0.006 eV (0.4%), and more held layers by 0.03 eV (1.7%), where the percentages are of those energies' mean size. The clean slab has no moment in rev-vdW-DF2, but r²SCAN+rVV10 has a magnetic state that is 2 meV an atom lower, which isn't used.", "method": "Plane-wave PAW DFT in our DFT code. rev-vdW-DF2 made the structures and vibrations, from starts that learned potentials proposed, and r²SCAN+rVV10, optB88-vdW and RPBE are single points on those structures. optB88-vdW is close kin to rev-vdW-DF2, so their agreement shows little. RPBE has no dispersion, so it binds large fragments too weakly, to the slab and to each other. A star marks what is adsorbed. Energies are electronic, with no zero-point energy unless they say so. PET-MAD ran with D3 dispersion. The slab is Rh120, with its lowest 60 atoms held, in a cell of 1.78 nm² by 25 Å, with a dipole correction. Its k-mesh is 2×2 shifted for structures and 2×2 shifted for energies, which are extrapolated from a Gaussian smearing of 0.2 eV. Each energy had a search for lower electronic states. rev-vdW-DF2's also tested for a magnet, and the other methods have spin only where it found one. In a bond or a structure the slab's atoms are marked (s) and the layer's (l), and z is from the slab's highest atom under the layer alone. Atoms count as bonded within 1.22 times the sum of their covalent radii plus 0.1 Å, and hollows of different stacking aren't told apart. Wavenumbers are with the slab held still, so by the reduced mass the stretch of a bond to one of its atoms is too low, by up to about half where that atom is much the lighter. The layer is held still too, so the stretch of a heavy atom's bond to one of its light atoms can be several times too low. The layer's copies are spectators, and whatever the equation names is added to them. Every structure has that same count, which stay whole on the slab but are arranged anew, and its energy is taken against the layer alone, as its own search arranged it, which needn't be the lowest way. What is added can squeeze the spectators into the rest of a small cell, which can cost more than on a wide face at this coverage. Only a metal atom that is added, bare or in a complex, may bond to spectators, and not if one of its ligands is their like. Any other bond to one counts as another species, and so as another step. Whether such a layer would form, or last at a process's temperature, isn't tested here. Each reactant and product is at its lowest found, in a cell of its own with the whole layer. But RhCp(CO)2* was sought by landing the free molecule, so a lower form may lie behind a barrier. A path may pass through such a form, and the values still count from the given one.", "the_layer_alone_in_rev-vdW-DF2": {"copies_by_their_bonds": {"C to 2 Rh": 9, "C to 3 Rh": 4}}, "search": "The learned potential PET-MAD began 32 scans, tried tops in 64 further arrangements of the spectators, and refined the lowest. DFT tried 3 of its lowest paths, and a lower one may exist. Moves between sites, of the spectators too, are taken to be faster than the step.", "known_errors": ["Against 15 barriers of small molecules on Ru, Rh, Ir and NiAl, derived from measurements (three are those of functionals that match molecular beams, one of them RPBE), the mean absolute error was 0.41 eV (46% of the mean size) in rev-vdW-DF2, 0.50 (55%) in r²SCAN+rVV10, 0.35 (39%) in optB88-vdW and 0.16 (18%) in RPBE. On average rev-vdW-DF2 put the 7 from the gas 0.56 eV (77%) too low, the 5 splittings on the surface 0.29 eV (31%) too low and the 3 recombinations 0.28 eV (22%) too high. In rev-vdW-DF2, 29 differences between them of over 0.2 eV (0.87 on average) were 58% off, and 86% had the right sign. So rev-vdW-DF2 missed our pass mark (0.2 eV and 25%, with differences under 50% off and 85% right in sign). RPBE met it. Trends between faces are barely tested. No measured case had a halogen, a precursor or a large ligand, or was on Mo or a silicide.", "In all 26 whole reactions that were checked against tabulated enthalpies (of metal halides, carbonyls and RuO₄), all four methods put the way from the gaseous precursor to the film too far uphill, by a mean 1.6 to 1.9 eV a molecule (47% to 57% of the mean size). Their spread doesn't show this error, and how it's shared among the steps is unknown.", "That check is of clean faces. Among spectators only two values were checked, water's binding among O on Ru and CO's barrier to burning among O on Rh (with 0.44 of a layer, against the measured 0.5), and the mean absolute error was 0.18 eV (20% of the mean size) in rev-vdW-DF2, 0.33 (37%) in r²SCAN+rVV10, 0.18 (21%) in optB88-vdW and 0.27 (30%) in RPBE. These are too few for a pass.", "A lower arrangement may exist. A fragment that is no step's reactant has seldom had such a start.", "Of 161 random states and tops on covered faces, a search twice as long from another seed found one lower by over 0.1 eV for 29 (18%), by 1.12 eV at most, and only a higher one for 25. It found one for 1 of the 2 that had none.", "In 14 random cases with no spin in the narrower cells, VASP's r²SCAN+rVV10 gave the saddles' heights over their two ends within 0.008 eV of this program's on average (1.0% of their mean size), and 0.04 eV at worst."], "outcome": "The top is a saddle that was converged on DFT's forces, with a negative curvature along its mode. DFT relaxations from its two sides gave the structures before and after it. Those could stop at 0.05 eV/Å, so either may be a shelf and no true minimum.", "top_above_the_reactants_eV": {"covered": {"rev-vdW-DF2": 0.83, "r²SCAN+rVV10": 0.76, "optB88-vdW": 0.85, "RPBE": 1.07, "range": "0.31 eV, 35% of their mean size (0.09 eV without RPBE)"}, "clean": {"rev-vdW-DF2": 0.31, "r²SCAN+rVV10": 0.36, "optB88-vdW": 0.23, "RPBE": 0.14}}, "top_above_the_free_molecule_eV": {"covered": {"rev-vdW-DF2": -2.65, "r²SCAN+rVV10": -3.35, "optB88-vdW": -2.56, "RPBE": 0.89, "range": "4.24 eV, 179% of their mean size (0.79 eV without RPBE)", "signs": "differ, but only by RPBE's"}, "clean": {"rev-vdW-DF2": -4.49, "r²SCAN+rVV10": -5.01, "optB88-vdW": -4.41, "RPBE": -2.43}}, "rise_of_the_top_from_the_clean_face_eV": {"rev-vdW-DF2": 1.84, "r²SCAN+rVV10": 1.66, "optB88-vdW": 1.86, "RPBE": 3.33, "range": "1.67 eV, 77% of their mean size (0.20 eV without RPBE)", "signs": "agree"}, "entrance": "PET-MAD pressed the molecule through the layer onto the slab and lifted it off in several ways, and DFT relaxed only the highest point of the lowest one or two, with the height of its centre held and springs that keep its bonds from stretching far, which can raise it. A point whose layer then moved by over 0.8 Å is passed over, so the easiest way in may be lower. It lay 5.3 Å from the slab, and at -0.58 eV against the free molecule in rev-vdW-DF2. So no clear barrier over the gas was seen, but the potential may hide one further in. The layer moved by up to 0.4 Å in that relaxation, so a point further in may lie higher.", "rates": {"about": "By transition-state theory, at kT/h over the highest in free energy of the top and the two sides, with no tunnelling, diffusion or count of equivalent paths. Where two fragments meet, a constant is per site, and is to be multiplied by both coverages. The adsorbate's atoms vibrate harmonically on a rigid slab, with imaginary modes and those under 50 cm⁻¹ raised to that, which understates the entropy of what is loosely bound. They leave out the layer's own vibrations and the entropy of its arrangements. The products apart have no energy here, so no rise to them is counted.", "°C": [200, 300, 400], "forward": {"rev-vdW-DF2_zero_point_change_to_the_top_eV": 0.0, "rev-vdW-DF2_prefactor_over_the_top_at_300_°C_per_s": "1.8e+12", "log10_rate_constant_per_s": {"rev-vdW-DF2": [3.4, 4.9, 6.0], "r²SCAN+rVV10": [4.1, 5.6, 6.5], "optB88-vdW": [3.1, 4.7, 5.8], "RPBE": [0.8, 2.8, 4.2], "range": [3.3, 2.8, 2.3], "range_without_RPBE": [1.0, 0.9, 0.7]}}, "from_the_gas": {"about": "Of an ideal gas that is trapped at every collision, and then either leaves or takes this step, on 15 sites a nm². It assumes a free way to where the path begins, which may be a ready hole in the layer, so the real chance may be orders of magnitude lower.", "collisions_per_site_and_s_at_10_Pa": [5400.0, 4900.0, 4500.0], "log10_chance_per_collision_if_the_way_in_is_free": {"rev-vdW-DF2": [0.0, 0.0, 0.0], "r²SCAN+rVV10": [0.0, 0.0, 0.0], "optB88-vdW": [0.0, 0.0, 0.0], "RPBE": [-17.0, -15.3, -14.0], "range": [17.0, 15.3, 14.0], "range_without_RPBE": [0.0, 0.0, 0.0]}}}, "in_rev-vdW-DF2": {"apart": {"RhCp(CO)2*": "Rh to 5 Rh; C to 1 Rh (×4); C to 2 Rh"}, "along_the_path": {"before": {"eV_against_the_top_on_the_structures_mesh": -0.02, "parting_Rh1–C2_Å": 2.21, "bonded": "Rh to 4 Rh; C to 1 Rh (×5); C to 2 Rh"}, "top": {"eV_against_the_top_on_the_structures_mesh": 0.0, "parting_Rh1–C2_Å": 2.44, "bonded": "Rh to 4 Rh; C to 1 Rh (×5); C to 2 Rh"}, "after": {"eV_against_the_top_on_the_structures_mesh": -0.25, "parting_Rh1–C2_Å": 3.2, "bonded": "Rh to 4 Rh; C to 1 Rh (×6); C to 2 Rh"}}, "at_the_top": {"bonds_to_the_slab_Å": {"Rh1–Rh(s)": [2.63, 2.63, 2.77, 2.8], "C4–Rh(s)": [2.29], "C6–Rh(s)": [2.14], "C8–Rh(s)": [2.38], "C10–Rh(s)": [2.15], "C12–Rh(s)": [1.9, 2.02], "C14–Rh(s)": [1.98]}, "own_bonds_Å": {"Rh1–C2": 2.44, "C2–C4": 1.45, "C4–C6": 1.44, "C6–C8": 1.43, "C2–C10": 1.47, "C8–C10": 1.47, "Rh1–C12": 2.46, "Rh1–O13": 2.16, "C12–O13": 1.22, "Rh1–C14": 1.94, "C14–O15": 1.18}, "bader_charge_e": -0.12, "bader_charges_e": {"Rh1": 0.37, "C2": -0.1, "C4": -0.07, "C6": -0.08, "C8": -0.08, "C10": -0.08, "C12": 0.7, "O13": -1.07, "C14": 0.82, "O15": -1.07}, "work_function_eV": {"the_layer_alone": 6.81, "with_it": 6.3}, "wavenumbers_cm-1": "58i 80 98 120 122 136 154 188 193 236 264 304 356 365 386 426 440 484 540 550 574 697 768 788 813 837 879 907 942 966 1014 1041 1054 1220 1263 1308 1350 1369 1587 1793 2969 3060 3115 3140 3147", "to_the_nearest_spectators_Å": ["H5–O(l) 2.31", "H9–O(l) 2.34", "H7–O(l) 2.64"], "structure_Å": "Rh1 0.00 0.00 0.91; C2 -1.94 0.75 2.17; H3 -1.12 0.45 2.85; C4 -2.29 2.15 2.02; H5 -1.61 2.99 2.17; C6 -3.72 2.26 2.00; H7 -4.31 3.15 2.23; C8 -4.24 0.94 1.84; H9 -5.30 0.68 1.89; C10 -3.16 -0.04 2.03; H11 -3.35 -0.96 2.58; C12 -1.37 -2.04 1.02; O13 -0.51 -1.87 1.86; C14 0.73 1.79 1.10; O15 0.81 2.50 2.04; Rh(s) -0.51 -0.27 -1.66; Rh(s) 1.31 1.54 -0.78; Rh(s) 1.85 -1.14 -0.86; Rh(s) -2.55 -0.70 0.07; Rh(s) -3.22 1.94 -0.06; Rh(s) -2.10 -3.42 -0.06; O(l) -0.82 5.02 1.42; O(l) -6.42 -1.31 1.38; O(l) -3.65 5.68 2.58"}}, "notes": ["The clean face's top is no saddle."], "doubts": ["Some of these results are doubtful; see the notes after them."], "notes_on_the_results": {"doubts": ["RhCp(CO)2* on the clean face is 0.55 eV higher in rev-vdW-DF2 in the lowest pose found with no bond past the usual limit.", "On PET-MAD 20 of 112 starts of RhCp(CO)2* on the clean face broke up, so it may split as it lands. Its state is only the lowest that stayed whole."]}, "run_times": ["a search for a fragment's layers with the learned potential PET-MAD (192 atoms): 8,826 s on 16 vCPUs (AMD EPYC).", "anneals by molecular dynamics, and relaxations with a learned potential, and not DFT (146 atoms): 90 s on one shared H100.", "relaxations with a learned potential, and not DFT (146 atoms): 2 s on one shared H100.", "rev-vdW-DF2 relaxation of a slab in our DFT code, 4 runs (146 atoms): 480 to 1,630 s each on 16 vCPUs (AMD EPYC, Intel Xeon).", "rev-vdW-DF2 single point on a slab in our DFT code, with a search for lower electronic states, 3 runs (146 to 161 atoms): 99 to 578 s each on 16 vCPUs (AMD EPYC).", "a search for a fragment's poses with the learned potential PET-MAD (135 atoms): 2,460 s on 16 vCPUs (AMD EPYC).", "a search for a step's saddles with the learned potential PET-MAD, 2 runs (135 to 161 atoms): 1,423 to 3,534 s each on 16 vCPUs (AMD EPYC).", "a search for a fragment's poses among spectators with the learned potential PET-MAD (161 atoms): 2,003 s on 16 vCPUs (AMD EPYC).", "rev-vdW-DF2 search for a saddle and its ends in our DFT code, with the learned potential PET-MAD choosing the steps, 3 runs (161 atoms): 1,340 to 4,543 s each on 16 vCPUs (AMD EPYC, Intel Xeon).", "r²SCAN+rVV10 single point on a slab in our DFT code, with a search for lower electronic states, 2 runs (146 to 161 atoms): 263 to 272 s each on 16 vCPUs (AMD EPYC).", "optB88-vdW single point on a slab in our DFT code, with a search for lower electronic states, 2 runs (146 to 161 atoms): 100 to 268 s each on 16 vCPUs (AMD EPYC, Intel Xeon).", "RPBE single point on a slab in our DFT code, with a search for lower electronic states, 2 runs (146 to 161 atoms): 132 to 139 s each on 16 vCPUs (AMD EPYC, Intel Xeon).", "rev-vdW-DF2 force constants of an adsorbate by finite differences in our DFT code, 3 runs (161 atoms): 1,316 to 2,918 s each on 16 vCPUs (AMD EPYC, Intel Xeon)."]}